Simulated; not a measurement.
{"formula": "GeI2", "space_group": "P-3m1", "property": "relaxed structure and ground state", "method": {"name": "B3LYP", "program": "dft", "in_general": "The crystal is relaxed with density functional theory in a plane-wave PAW code, using B3LYP, a hybrid functional that was fitted to molecules, with a fifth of exact exchange, with spin. DFT starts from a learned potential's guess (PET-MAD or PET-OMat) where that lies near the starting structure, and from the starting structure too where the guess goes far. A few collinear magnetic orders are tried wherever a moment survives, and the relaxation keeps the starting symmetry unless such an order lowers it. All this is at 0 K, for perfectly ordered crystals, without zero-point energy, spin–orbit coupling, a Hubbard U or long-range dispersion forces. Here r²SCAN relaxes each crystal first and searches its magnetic orders. B3LYP then relaxes it again on a coarser k-mesh, and its energy is corrected to the usual mesh by the change that r²SCAN shows between the two. In HSE06, where we tested it, that leaves an error of about 2 meV per atom in an insulator, and up to 20 in a metal. Where both functionals give a crystal no moments and a gap of over 0.15 eV, and r²SCAN shows that the coarser mesh displaces its structure, that is corrected in the same way.", "caveats": ["Spin–orbit coupling, which is left out, may narrow this gap. In our tests on 207 iodides, pooled over methods from PBE and r²SCAN to hybrids and G₀W₀, it took 0.2 eV off the gap in the median, and up to 0.5."]}, "caution": "Some of these results are doubtful; see the notes after them.", "values": {"volume_Å3_per_atom": 63.8, "density_g_per_cm3": 2.83, "formation_energy_eV_per_atom": -0.351, "band_gap_eV": 3.22, "least_direct_gap_eV": 3.66, "magnetic_order": "none"}, "structure": {"cell": {"a": 4.405, "c": 11.391}, "sites": [["Ge", "1a", 0, 0, 0], ["I", "2d", "1/3", "2/3", 0.1532]], "relaxed_in": "B3LYP", "starting_structure": "a calculated one from the Materials Cloud three-dimensional crystals database, as copied in the data set Massive Atomic Diversity", "before_relaxation": {"space_group": "P-3m1", "cell": {"a": 4.191, "c": 6.873}, "sites": [["Ge", "1a", 0, 0, 0], ["I", "2d", "1/3", "2/3", 0.252]]}}, "notes_on_the_results": {"notes": ["Relaxed GeI₂: space group P-3m1, 3 atoms in the primitive cell, 63.80 Å³ per atom, 2.83 g/cm³", "Neighbours: Ge has 6 I at 3.08 Å [GeI₆ octahedron]. I has 3 Ge at 3.08 Å.", "The strongest bonds, judged by their lengths, form layers.", "Formation energy: −0.351 eV per atom, from Ge (space group Fd-3m) and solid I₂ (space group Cmce).", "Magnetism: no moments.", "r²SCAN had relaxed the crystal to 37.69 Å³ per atom.", "Band gap (B3LYP): 3.22 eV, indirect, from a point near k = (0.11, 0.11, 0.5) to A. The least direct gap is 3.66 eV, at a point near k = (0.13, 0, 0.32). Spin–orbit coupling, which is left out, may narrow this gap. In our tests on 207 iodides, pooled over methods from PBE and r²SCAN to hybrids and G₀W₀, it took 0.2 eV off the gap in the median, and up to 0.5. On this structure r²SCAN's gap is 2.37 eV, and its least direct gap is 2.79 eV. Here k is in the reciprocal axes of the conventional cell."], "on_the_method": {"caveats": ["Its layers, chains or molecules are all but unbound in this functional, so its volume probably depends on where the relaxation stopped."]}}, "run_times": {"this_calculation": ["r²SCAN single point, 3 runs (3 atoms): from 5 s (108 k-points, spin-polarised) to 16 s (243 k-points) on 4 vCPUs, summing to 32 s.", "r²SCAN relaxation, 2 runs (3 atoms): 5 s (108 k-points, 6 steps) and 7 s (450 k-points, 3 steps) on 4 vCPUs (AMD EPYC).", "B3LYP relaxation, 2 runs (3 atoms): 7 s (36 k-points, 2 steps) and 58 s (75 k-points, 21 steps) on 16 vCPUs (AMD EPYC).", "r²SCAN single point with band energies, 3 runs (3 atoms, 50 k-points): from 3 s (bands at 15 k-points) to 6 s (bands at 59 k-points) on 4 vCPUs (AMD EPYC), summing to 14 s.", "B3LYP single point with band energies (3 atoms, 50 k-points, bands at 5 k-points): 9 s on 16 vCPUs (AMD EPYC).", "Together these used 24 vCPU-minutes."]}}